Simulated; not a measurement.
{"formula": "Pa2GeAs3", "space_group": "P-4m2", "property": "optical response and colour of a metal", "method": {"name": "r²SCAN", "program": "dft", "known_error": "In our tests on 21 metals, its reflectance near 633 nm missed the measured one by 4 percentage points in the median, but by 19 to 28 in copper, TiN and AuAl₂, and in an earlier test by 38 in VN."}, "notes": ["The spectrum is that of independent particles, without local fields or spin–orbit coupling. The free electrons' damping isn't calculated, but taken as 0.1 eV. The transitions between bands are smeared by 0.1 eV, and their lifetimes, which would smooth peaks and dips, are left out.", "A reflectance is a flat surface's at normal incidence, and the colour is that of its mirror reflection in daylight. They and ε are means over polarisations. The film is free-standing and has that mean ε, and the sunlight is AM1.5G. The sphere is far smaller than the wavelength, and a value for a range is a mean over photon energy.", "Correlation, which makes the electrons of a narrow f band heavier, is left out, so the real plasma energies are probably lower. r²SCAN misplaces the f levels of Pa, so the transitions from or to them are unreliable.", "The lowest plasmon is taken as the first energy at which ε₁ rises through zero with an ε₂ under 2, or under 5 if that zero is sharp. The strongest peak of energy loss can lie far higher. Over 8 eV ε₁ often grazes zero, so the plasmon can be many eV wide, and another zero could have counted. Its energy hasn't been tested against measurement.", "The remaining notes are on the crystal's structure and ground state.", "Few compounds of Pa have been made, so a missing competing phase is likelier than usual.", "DFT can miss strong correlation in the 5f bands of protactinium, so the real states at the Fermi level may be quite different."], "structure": {"cell": {"a": 3.99, "c": 8.223}, "sites": [["Pa", "2g", 0, 0.5, 0.2826], ["Ge", "1a", 0, 0, 0], ["As", "1b", 0.5, 0.5, 0], ["As", "2g", 0, 0.5, 0.6396]], "relaxed_in": "r²SCAN", "starting_structure": "a calculated one from the Alexandria database"}, "values": {"unscreened_plasma_energy_of_free_electrons_eV": 3.54, "least_unscreened_plasma_energy_over_polarisations_eV": 1.86, "polarisation_of_plasmon_and_onset": "across c", "lowest_plasmon_eV": 17.55, "interband_onset_eV": null, "reflectance_percent": {"450 nm": 54, "550 nm": 52, "633 nm": 53, "650 nm": 53}, "permittivity_at_633_nm": {"ε1": 9.9, "ε2": 26}, "interband_ε2": {"0.5 eV": 27, "0.75 eV": 17, "1 eV": 16, "1.25 eV": 17, "1.5 eV": 18, "2 eV": 25, "3 eV": 15, "5 eV": 11}, "colour_CIELAB": {"L*": 78, "a*": 0, "b*": -1, "C*": 1}, "sunlight_absorbed_by_an_opaque_piece_percent": 48, "daylight_through_a_10_nm_film_percent": 19, "width_of_hyperbolic_range_eV": 0.0, "absorption_of_a_small_sphere_in_water_um2_per_um3": {"400 to 700 nm": 12, "700 to 1350 nm": 4.6}, "mean_interband_ε2_from_800_to_2500_nm": 17}, "ground_state": {"method": "r²SCAN", "program": "dft", "energy_above_hull_meV_per_atom": 0, "magnetic_order": "none"}, "notes_on_the_results": {"notes": ["The free electrons' plasma energy is 3.54 eV (4.1 across c and 1.9 along c). The plasmon is given for light polarised across c, where the crystal conducts best. That polarisation's ε₁ first rises through zero at 0.97 eV, but with an ε₂ of 17 that is too damped to count as a plasmon. The lowest zero that is sharp, or has little loss, is the plasmon at 17.55 eV.", "Up to 8 eV, the mean ε₂ of the transitions between bands has local peaks of 25 at 2.0 eV and 12 at 4.7 eV. For light polarised across c, the ε₂ of the transitions between bands is already over 1 at 0.3 eV, the lowest energy that is looked at, so no onset is given. A clear window, in which it stays under 1 just above the plasmon, is looked for only where the plasmon lies under 5 eV.", "At 633 nm, depending on the polarisation, it reflects 54% across c and 52% along c, a contrast of 3 points by the unrounded values.", "The absorption of a small sphere of it in water has no strong, clear peak between 0.5 and 5 eV, but rises to 40 μm² per μm³ by 5 eV. The sphere's plasmon needs ε₁ near −3.5 and a small ε₂.", "From 4.80 eV to 6.04 eV, ε₁ is negative for one polarisation and positive for another, and that is the widest of several such stretches. But to count as hyperbolic it has to be larger in size than ε₂ in both, and no such range is 0.05 eV wide. Within that stretch it comes nearest at 4.96 eV, where ε is 2.8 + 9.5i across c and −1.9 + 13i along c."]}, "run_times": {"this_property": ["r²SCAN single point with independent-particle optics (6 atoms, 486 k-points, 106 bands, k·p interpolation between the k-points): 38 s on 4 vCPUs (AMD EPYC)."]}}